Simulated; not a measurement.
{"formula": "K4Pa3Si4O17", "space_group": "C2/m", "property": "magnetic ordering temperature, exchange couplings and magnons", "method": {"name": "r²SCAN fit to collinear orders' energies, with a classical Monte Carlo", "program": "The DFT code and UppASD 6.0.2", "known_error": "Our tests had too few crystals with such spins to give its error."}, "notes": ["These values belong to the calculated collinear order, which may well not be the real one, and another order would have others.", "The couplings are from the energies of collinear orders, with the relaxed crystal held. 10 runs were made, in cells of up to 56 atoms. The k-meshes have 48 to 50 points.", "The Curie–Weiss temperature is much rougher than an ordering temperature, and can have the wrong sign where couplings compete.", "With the same couplings, quantum spins S would have mean-field and Curie–Weiss temperatures (S + 1)/S times as large as these classical ones.", "An element's sites are numbered as they come in the structure.", "The remaining notes are on the crystal's structure and ground state.", "Few compounds of Pa have been made, so a missing competing phase is likelier than usual.", "A partly filled 5f shell has several states in r²SCAN, and a calculation can end in one that is up to 0.1 eV per atom above the lowest, with another gap and another ranking of the magnetic orders.", "r²SCAN puts the filled 5f levels of protactinium too high and the empty ones too low, so the real gap may be much wider than r²SCAN's, as it was by 1.5 to 2 eV in our tests of three dioxides.", "r²SCAN can choose the wrong magnetic order, or give one to a crystal that really has none."], "caution": "The crystal's structure or ground state is in some doubt; see the notes after the results.", "structure": {"cell": {"a": 11.564, "b": 7.556, "c": 11.724, "beta": 107.69}, "sites": [["K", "4i", 0.2855, 0, 0.4717], ["K", "4i", 0.3371, 0, 0.0523], ["Pa", "2a", 0, 0, 0], ["Pa", "4i", 0.059, 0, 0.6881], ["Si", "8j", 0.1547, 0.2962, 0.2358], ["O", "2c", 0, 0, 0.5], ["O", "4i", 0.109, 0, 0.8765], ["O", "4i", 0.3976, 0, 0.7902], ["O", "8j", 0.0837, 0.2013, 0.3191], ["O", "8j", 0.1298, 0.2053, 0.1054], ["O", "8j", 0.2021, 0.2003, 0.6882]], "relaxed_in": "r²SCAN", "starting_structure": "a guess, made by putting other elements into another crystal's structure, and relaxing or resizing it with learned potentials"}, "values": {"curie_temperature_K": null}, "ground_state": {"method": "r²SCAN", "program": "dft", "energy_above_hull_meV_per_atom": 6, "magnetic_order": "ferromagnetic", "kind_of_order_is_decided_in_this_method": false}, "notes_on_the_results": {"notes": ["Because of the f moments of Pa, none of the figures below is given as a value.", "They are fitted to E = −Σ J e·e over pairs of unit vectors, so a positive J favours parallel spins. There are 3 couplings, out to 11.7 Å, which take in those of longer bonds. Of the couplings, 1 is too small to tell from none, and taken as none. The fit misses the energies by 0.01 meV per spin, where those energies span 1.4 meV per spin. The spins are Pa1 1.0 μB, by the orders' net moments. In this method it is a metal, whose couplings can reach much further than these cells show, so the fit is rougher than an insulator's. Spin–orbit coupling is left out, and the functional describes the f moments of Pa badly, so what follows may be far from the truth.", "The chief couplings in meV, each with the first atom's number of such neighbours: Pa1–Pa1 +0.01 (4 at 6.91 Å), +0.67 (2 at 11.72 Å).", "All of one atom's couplings add up to: Pa1 +1.37 meV.", "In the model this order is stable against every small turn, so no spiral, canting or other order lies lower.", "In a classical Monte Carlo (UppASD) it orders at 1.2 K, against 5.3 K in mean field. Its couplings of over a twentieth of the strongest join the spins only into chains. The Monte Carlo's figure then rests on what little holds the order together, and on the shape of the sample that was simulated, so it isn't given as a value. Whether and where the real crystal orders would also depend on quantum fluctuations and on the anisotropy, which is left out. The Curie–Weiss temperature is +5.3 K.", "Magnons, by UppASD's linear spin-wave theory without anisotropy: their band is 5.5 meV wide, and the stiffness D of ħω = Dq² is 4.9 meV Å², the geometric mean of three principal values that run from 0.56 to 180. That is an exchange stiffness A of 0.00 pJ/m. But the long waves depend too much on distant couplings for that to be given as a value. The higher magnons would be broadened by the electrons' spin flips. The model holds these small moments at a fixed size, so its magnons may be far off.", "The remaining notes are on the crystal's structure and ground state.", "The ground state's moments on protactinium are the spins alone, without the orbital moments that spin–orbit coupling brings. The real moments on protactinium, and their order, may be quite different, or they may vanish.", "The magnetic order is undecided, since the lowest states are too close to rank with confidence."]}, "run_times": {"this_property": ["r²SCAN single point, 10 runs (56 atoms, spin-polarised): from 22 s to 2.4 min (both of those: 48 k-points) on 16 vCPUs, summing to 13 min.", "UppASD, classical Heisenberg Monte Carlo temperature scan with the model's ground state and spin waves (1 spin and 3 couplings per cell, supercells of some thousands of spins): 19 s on 16 vCPUs (AMD EPYC).", "Together these used 3.5 vCPU-hours."]}}